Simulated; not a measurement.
{"formula": "AgCd2AlSe4", "space_group": "I-42m", "property": "Pockels effect", "method": {"name": "r²SCAN perturbation theory for χ⁽²⁾, the Raman tensors and the Born charges, and r²SCAN+rVV10 finite displacements for the vibrations at Γ, in a clamped cell at 0 K and at low optical frequency", "program": "The DFT code, with our own scripts for combining those by Veithen, Gonze and Ghosez's formula", "known_error": "The error of these figures isn't known, since our tests against measurement counted no such run."}, "notes": ["The remaining notes are on the crystal's structure and ground state.", "r²SCAN+rVV10 puts Cu's and Ag's filled d levels too high, so such a compound's gap is typically 0.6 to 1.1 eV too narrow, and can close."], "caution": "Some of these results are doubtful; see the notes after them.", "values": {"largest_r_pm_per_V": null, "largest_n3r_pm_per_V": null, "largest_n3r_over_the_permittivity_along_the_field_pm_per_V": null}, "structure": {"cell": {"a": 6.05, "c": 11.49}, "sites": [["Ag", "2a", 0, 0, 0], ["Cd", "4d", 0, 0.5, 0.25], ["Al", "2b", 0, 0, 0.5], ["Se", "8i", 0.2317, 0.2317, 0.3837]], "relaxed_in": "r²SCAN+rVV10", "starting_structure": "a calculated one, made by putting other elements into a structure from the Materials Project or the Crystallography Open Database and relaxing it with the learned potential PET-OMat"}, "ground_state": {"method": "r²SCAN+rVV10", "program": "dft", "energy_above_hull_meV_per_atom": 0, "magnetic_order": "none"}, "notes_on_the_results": {"notes": ["This run failed a check, so its figures are only in these notes, as calculated, and aren't given as values. The program's own bound on the numerical error of its third-order response, in r²SCAN, stayed over a quarter of the largest entry on the meshes that were tried.", "The electrons' response keeps r²SCAN's own gap, which is about 1.3 eV on its k-mesh, though a mesh can miss the band edges. The cell is clamped, as above its acoustic resonances, so the part that a piezoelectric strain adds is left out.", "r in pm/V, with its electrons' and its ions' parts in brackets, and x, y and z along a, b and c: r₄₁ = +3.48 (+2.07, +1.40), r₆₃ = +2.89 (+2.02, +0.87), and symmetry gives the rest.", "The largest coefficient for any polarisation of the light and direction of the field is 3.82 pm/V, for light polarised at θ = 51° from z and φ = 45° from x, and a field at θ = 63° from z and φ = 45° from x. The clamped permittivity along that field is 9.35.", "Of that coefficient, taken as positive, the electrons give +2.36 pm/V and the ions +1.46. The ions' largest parts come from the vibrations at 129 cm⁻¹ (+0.89 pm/V, with its kinetic energy 39% on Ag, 37% on Se and 20% on Cd), 76 cm⁻¹ (+0.30 pm/V, with 61% on Cd and 32% on Se) and 155 cm⁻¹ (+0.19 pm/V, with 75% on Se, 13% on Cd and 10% on Ag).", "The electrons' refractive index n at low frequency is 2.520 for light polarised across c and 2.488 along it. A field E changes the refractive index n by −n³rE/2.", "The product n³r reaches 60.2 pm/V, for about the same light and field as r.", "The ratio of n³r to the clamped permittivity along the field reaches 6.45 pm/V, for about the same light and field as r.", "The k-points, the basis and the real-space grids leave an error of up to about 84% of the largest entry of χ⁽²⁾ or of the Raman tensors. That is the program's own bound, whose part from the k-points was 2 to 25 times the true error in our tests."]}, "run_times": {"this_property": ["r²SCAN DFPT Raman tensors and χ⁽²⁾ with their ground state, 2 runs (8 atoms): 13 min (4×4×4 k-mesh, 6×6×6 k-mesh for the field's response in a reduced basis) and 73 min (5×5×5 k-mesh, 640-point k-mesh for the field's response in a reduced basis) on 16 vCPUs.", "r²SCAN DFPT Raman tensors and χ⁽²⁾ with their ground state, unfinished (8 atoms, 7×7×7 k-mesh): 5.0 h on 16 vCPUs (AMD EPYC).", "r²SCAN+rVV10 finite-difference Γ-point phonons with their ground state (8 atoms, 5×5×5 k-mesh): 3.6 min on 16 vCPUs (AMD EPYC).", "r²SCAN DFPT permittivity and Born charges with their ground state (8 atoms, 5×5×5 k-mesh, 10×10×10 k-mesh for the field's response in a reduced basis): 74 s on one H100 GPU.", "Together these used 104 vCPU-hours and 74 s of an H100."]}}